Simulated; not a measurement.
{"formula": "GdRhIn2", "space_group": "Cmcm", "property": "relaxed structure and formation energy", "method": {"name": "r²SCAN", "program": "dft", "known_error": "On alloys and other crystals with few anions or none in our tests, it missed measured formation enthalpies by 0.05 eV per atom and volumes by 1.5% on average. Its competing phases and elements may have used one too. Put on one zero, their energies agreed within 0.13 meV per atom in nine of ten, but about one magnetic run in fifty ended in another state."}, "notes": ["A learned potential took the relaxation's first steps, and DFT finished it. No distortion of lower symmetry was looked for, except any that an order of spins or orbitals brings, so the crystal may be unstable against one.", "The hull is built from a list of measured and predicted phases of these elements, in the same method. Most of those were relaxed by a learned potential and then loosely by DFT, which in a few left the potential's cell as it was.", "In our tests the cohesive energies of 22 transition metals missed by 0.4 eV per atom on average, and a compound carries its elements' errors in proportion.", "The states at the Fermi level are averaged over about 0.1 eV.", "The formation energy is relative to ferromagnetic hcp Gd, fcc Rh and tetragonal In.", "Our list of phases has no other structure of this formula, so none was compared.", "r²SCAN can choose the wrong magnetic order in a metal."], "values": {"formation_energy_eV_per_atom": -0.708, "energy_above_hull_meV_per_atom": 0, "cohesive_energy_eV_per_atom": 4.27, "band_gap_eV": 0.0, "states_at_fermi_level_per_eV_per_atom": 0.49, "unenhanced_sommerfeld_coefficient_mJ_per_K2_per_mol_of_atoms": 1.15, "density_g_per_cm3": 9.3, "volume_Å3_per_atom": 21.87, "magnetic_order": "ferromagnetic", "kind_of_order_is_decided_in_this_method": true, "net_moment_μB_per_formula_unit": 7.4, "dimensions_of_bonding": 3, "is_polar": false, "nearest_neighbours_Å": {"Rh–In": 2.76, "Gd–Rh": 2.85}, "neighbours": {"Gd": "3 Rh (1 at 2.85 and 2 at 3.14 Å) and 10 In (4 at 3.31, 2 at 3.32 and 4 at 3.46 Å)", "Rh": "6 In (2 at 2.76 and 4 at 2.78 Å) and 3 Gd (1 at 2.85 and 2 at 3.14 Å)", "In": "3 Rh (1 at 2.76 and 2 at 2.78 Å), 4 In (1 at 3.06, 1 at 3.11 and 2 at 3.17 Å) and 5 Gd (2 at 3.31, 1 at 3.32 and 2 at 3.46 Å)"}, "lowest_mixture_of_other_formulas": [{"formula": "GdRhIn", "space_group": "Pnma", "share_of_atoms": 0.562, "formation_energy_eV_per_atom": -0.802, "structure_is_by_analogy": true}, {"formula": "GdRhIn5", "space_group": "P4/mmm", "share_of_atoms": 0.438, "formation_energy_eV_per_atom": -0.542, "structure_is_from": "the Materials Project"}], "energy_above_that_mixture_meV_per_atom": -19}, "structure": {"cell": {"a": 4.412, "b": 10.176, "c": 7.794}, "sites": [["Gd", "4c", 0, 0.0671, 0.25], ["Rh", "4c", 0, 0.7874, 0.25], ["In", "8f", 0, 0.355, 0.0507]], "relaxed_in": "r²SCAN", "before_relaxation": {"source": "a calculated one from the Materials Project", "space_group": "Cmcm", "cell": {"a": 4.434, "b": 10.173, "c": 7.777}, "sites": [["Gd", "4c", 0, 0.0668, 0.25], ["Rh", "4c", 0, 0.7877, 0.25], ["In", "8f", 0, 0.3551, 0.051]]}}, "notes_on_the_results": {"notes": ["The GdRhIn in the mixture lies 9 meV per atom below a measured form, which is in space group P-62m (COD 1523608).", "The relaxed crystal is itself among the listed phases, one from the Materials Project, and the Materials Project or the COD lists a sample in its space group."]}, "run_times": {"relaxation_and_ground_state": ["r²SCAN single point, 5 runs (8 atoms, spin-polarised): from 9 s (72 k-points) to 32 s (240 k-points, light settings) on 4 vCPUs (AMD EPYC), summing to 1.7 min.", "r²SCAN single point, 12 runs (spin-polarised): from 13 s (16 atoms, 120 k-points, light settings) to 70 s (32 atoms, 192 k-points) on 16 vCPUs (AMD EPYC), summing to 5.3 min.", "r²SCAN relaxation, 3 runs (8 atoms, spin-polarised): from 22 s (240 k-points, 6 steps) to 45 s (768 k-points, 5 steps) on 16 vCPUs (AMD EPYC), summing to 95 s.", "r²SCAN single point with band energies (8 atoms, 768 k-points, bands at 244 k-points, spin-polarised): 42 s on 16 vCPUs (AMD EPYC).", "Together these used 2.1 vCPU-hours."]}}